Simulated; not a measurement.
{"formula": "Ru7IrO16", "space_group": "Immm", "property": "dilute substitutional solute", "of": {"solute": "Ge"}, "method": {"name": "r²SCAN supercell, relaxed in a fixed cell and corrected for its strain", "program": "dft", "known_error": "In pure non-magnetic metals, plain r²SCAN missed 22 measured heats of solution by 0.13 eV on average and up to 0.5, 32 changes of volume by 0.6 Å³ and up to 3.8, with transition metals' the worst, and 18 bindings with a vacancy by 0.07 eV and up to 0.2, and all three heats at saturation were 0.3 to 0.7 eV too high; no compound was checked; no magnet was checked in this functional."}, "notes": ["Those differ slightly, which adds to the error of any difference between the runs, and can by itself fail a check.", "No site between the atoms was calculated. Each relaxation kept its starting symmetry, so a lower form with less would have been missed. Zero-point motion and the entropy of vibrations are left out.", "An element's sites are numbered in the order in which the structure lists them.", "The values leave out spin–orbit coupling.", "The remaining notes are on the crystal's structure and ground state.", "Without a U, r²SCAN can turn an insulating oxide or halide with moments into a metal.", "The magnetic orders were compared without spin–orbit coupling, which is strong on Ru, and can change which is lowest.", "r²SCAN can give a metal moments that are too large, or that the real one lacks, and can choose the wrong order."], "values": {"replaces": "Ru", "site": ["Ru", "4j", 0.5, 0, 0.1246], "heat_of_solution_from_its_element_eV": -2.94, "chemical_potential_of_the_replaced_atom_for_that_heat_from_its_element_eV": -1.38, "heat_of_solution_at_saturation_eV": 0.32, "change_of_volume_Å3_per_solute_atom": -2.7}, "structure": {"cell": {"a": 6.351, "b": 6.353, "c": 12.48}, "sites": [["Ru", "2a", 0, 0, 0], ["Ru", "4i", 0, 0, 0.2495], ["Ru", "4j", 0.5, 0, 0.1246], ["Ru", "4j", 0.5, 0, 0.3746], ["Ir", "2c", 0.5, 0.5, 0], ["O", "4e", 0.3042, 0, 0], ["O", "4f", 0.1944, 0.5, 0], ["O", "8l", 0, 0.1956, 0.1251], ["O", "8l", 0, 0.1943, 0.3746], ["O", "8m", 0.3055, 0, 0.2497]], "relaxed_in": "r²SCAN", "starting_structure": "an ordered model of a disordered alloy, made by putting other elements into a structure from the Materials Project or the Crystallography Open Database and relaxing it with the learned potential PET-OMat"}, "ground_state": {"method": "r²SCAN", "program": "dft", "energy_above_hull_meV_per_atom": 0, "magnetic_order": "ferrimagnetic"}, "notes_on_the_results": {"notes": ["One atom of Ge took the place of one of Ru or Ir or O in a ferrimagnetic supercell of 96 atoms that repeats every 9.0 Å, and the atoms were relaxed in the fixed cell. Each of ten unlike sites was calculated.", "Its heat of solution on Ru3 is −2.94 eV, counted from Ge (space group Fd-3m), so dissolving it gives off heat. That is for the growth of the host that favours the solute most, with a chemical potential, counted from the element at 0 K, of −1.38 eV for Ru, in equilibrium with O₂ gas at 1000 K and 1 bar and solid Ru₂IrO₆ from our own calculations. It would be −2.91 eV on Ru1, −2.88 eV on Ir, −2.84 eV on Ru2, −2.84 eV on Ru4, 3.55 eV on O3, 4.01 eV on O5, 4.23 eV on O2, 4.33 eV on O4 and 4.37 eV on O1, in the growth that favours each. So those differences aren't site preferences. In a growth in which the host is poorest in Ru, the Ge prefers the site of Ru3 to that of Ir by 0.06 eV. In a growth in which the host is poorest in Ir, the Ge prefers the site of Ru3 to that of Ir by 0.06 eV. In a growth in which the host is poorest in O, the Ge prefers the site of Ru3 to that of Ir by 0.06 eV. At saturation the heat on Ru3 is 0.32 eV, with chemical potentials, counted from the elements at 0 K, of −2.53 eV for Ge and −0.65 eV for Ru, in equilibrium with solid Ru₂IrO₆ from our own calculations and solid GeO₂ from the Materials Project. That heat depends on how stable solid Ru₂IrO₆ really is, for which only a predicted structure was used. The higher that is, the less dissolves.", "Relaxing moves the nearest atoms: 6 O by 0.06 Å inwards on average. By the cell's stress and the host's bulk modulus, each atom of Ge would shrink the crystal by 2.7 Å³, or 26% of a mean atom's volume. The Ge has next to no moment. It changes the crystal's net moment by −1.76 μB. The supercell loses most of its net moment, so a lone defect's effect on the moment may be very different."]}, "run_times": {"this_property": ["Choice of a supercell: 2 s on 16 vCPUs (AMD EPYC).", "r²SCAN single point (24 atoms, 600 k-points, spin-polarised): 73 s on 4 vCPUs (AMD EPYC 9R05).", "r²SCAN single point, 5 runs (spin-polarised): from 48 s (24 atoms, 600 k-points) to 12 min (96 atoms, 150 k-points) on 16 vCPUs (AMD EPYC), summing to 26 min.", "r²SCAN single point, 3 runs (96 atoms, 150 k-points, spin-polarised): 8.7 to 8.8 min each on 32 vCPUs (AMD EPYC), summing to 26 min.", "r²SCAN relaxation in a fixed cell, 20 runs (96 atoms, 3×3×3 k-mesh, spin-polarised): from 1.8 min (5 steps) to 17 min (27 steps) on 16 vCPUs, summing to 1.8 h.", "r²SCAN single point, 4 runs (96 atoms, 150 k-points, spin-polarised): 94 min to 2.1 h each on 16 vCPUs (AMD EPYC), summing to 7.6 h.", "Together these used 172 vCPU-hours.", "Its runs, timed or not, include those on the perfect crystal, but not any shared ones behind its elements' energies and its competing phases."]}}